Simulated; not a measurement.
{"formula": "RbBa2CeBr8", "space_group": "P2/m", "property": "magnetic ground state among collinear orders", "method": {"name": "r²SCAN+U (U = 1 eV on Ce)", "program": "dft", "known_error": "On oxides and halides of Ce and uranium we have tested it on only two measured magnets, which are too few to give its error."}, "notes": ["The moments are spins alone, and a site's is that within a sphere whose radius is about 0.4 of its atom's shortest bond.", "The electrons with a U may settle in several states, and this is the lowest that a search found in this cell. The moment on Ce is the spin alone, without the orbital moment, which opposes the spin and is usually larger.", "In our tests on UO₂, CeO₂ and CeF₃, the gap in r²SCAN+U was about 1 to 3 eV too narrow (against the measured gaps in Chen and Kaltsoyannis, J. Phys. Chem. C 126, 11426, 2022; Lukens et al., Chemical Science, 2023; and Itoh et al., Journal of Luminescence, 2009)."], "caution": "Some of these results are doubtful; see the notes after them.", "structure": {"cell": {"a": 7.237, "b": 9.956, "c": 7.139, "beta": 90.71}, "sites": [["Rb", "1a", 0, 0, 0], ["Ba", "2l", 0.5, 0.249, 0.5], ["Ce", "1b", 0, 0.5, 0], ["Br", "2m", 0.254, 0, 0.3868], ["Br", "2n", 0.2382, 0.5, 0.3432], ["Br", "4o", 0.2384, 0.2868, 0.8624]], "relaxed_in": "r²SCAN+U (U = 1 eV on Ce)", "starting_structure": "a calculated one from the Alexandria database"}, "values": {"magnetic_order": "ferromagnetic", "kind_of_order_is_decided_in_this_method": false, "net_moment_μB_per_formula_unit": 1.0, "magnetisation_T": 0.023, "site_moments_μB": {"Ce": 1.01}}, "ground_state": {"method": "r²SCAN+U", "program": "dft", "energy_above_hull_meV_per_atom": 80}, "notes_on_the_results": {"notes": ["Started from a learned potential's guess instead, DFT relaxes the crystal into another form, with space group Pmmm and 37.31 Å³ per atom, which is 29 meV per atom lower, and which the energy above the hull doesn't count. That form is ferromagnetic, with moments of up to 1.01 μB within atomic spheres.", "The magnetic order is undecided, since the lowest states are too close to rank with confidence. One of them has opposed spins and no net moment, and the values are for another. The spins lie 7.1 Å or more apart and hardly couple, so they would be paramagnetic at all but the lowest temperatures.", "This is the lowest state found from nine collinear starts. With the full k-points, and relaxed only where that promised a gain, the best other state, in which the share of Ce–Ce pairs that are opposed is none at 7.14 Å, all at 7.24 Å and all at 9.96 Å, lies within 0.1 meV per Ce of it."]}}